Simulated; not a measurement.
{"formula": "C3H5N5O6", "space_group": "P-1", "property": "effective masses", "method": {"name": "r²SCAN+rVV10 without spin–orbit coupling or phonons, as the bare bands' conductivity masses, averaged over each edge's carriers at 300 K", "program": "The DFT code and BoltzTraP2 26.3.1"}, "notes": ["A carrier's mass is the harmonic mean over directions.", "The distance to the next band is the least at one k-point, among the states within 0.1 eV of the edge.", "A density-of-states mass gives the effective density of states at 300 K, and can lie under the conductivity mass where a band isn't parabolic.", "Values are capped at 50 mₑ. A heavier mass is only rough, and the interpolation's noise can make it far too light.", "Coordinates of k are in the reciprocal axes of the conventional cell.", "The remaining notes are on the crystal's structure and ground state.", "In a crystal of molecules, the gap in r²SCAN+rVV10 was typically 35 to 45% narrower than by G₀W₀ in our tests."], "structure": {"cell": {"a": 6.521, "b": 7.966, "c": 8.424, "alpha": 63.09, "beta": 84.7, "gamma": 66.86}, "sites": [["C", "2i", 0.0467, 0.0063, 0.2577], ["C", "2i", 0.1547, 0.1055, 0.1044], ["C", "2i", 0.3214, 0.2853, 0.9338], ["H", "2i", 0.196, 0.4172, 0.1709], ["H", "2i", 0.2145, 0.2826, 0.4798], ["H", "2i", 0.3583, 0.4305, 0.4505], ["H", "2i", 0.4054, 0.3879, 0.8664], ["H", "2i", 0.4607, 0.2448, 0.3857], ["O", "2i", 0.08, 0.6997, 0.501], ["O", "2i", 0.1946, 0.5013, 0.2306], ["O", "2i", 0.2606, 0.7037, 0.846], ["O", "2i", 0.2789, 0.9606, 0.604], ["O", "2i", 0.309, 0.1714, 0.8623], ["O", "2i", 0.3641, 0.724, 0.3514], ["N", "2i", 0.1631, 0.8035, 0.3751], ["N", "2i", 0.1722, 0.8839, 0.7287], ["N", "2i", 0.1972, 0.0515, 0.9762], ["N", "2i", 0.2291, 0.2537, 0.0823], ["N", "2i", 0.3146, 0.3533, 0.3985]], "relaxed_in": "r²SCAN+rVV10", "starting_structure": "a measured one from the Crystallography Open Database"}, "values": {"electron_mass_mₑ": 42, "electron_masses_by_direction_mₑ": {"at 6° from b": 20, "at 25° from [1−11]": "over 50", "at 10° from [10−1]": "over 50"}, "electron_density_of_states_mass_mₑ": 20, "effective_density_of_conduction_states_at_300_K_per_cm3": 2.2e+21, "conduction_bottom_at": "zone-boundary point k = (0.5, 0, −0.5)", "distance_to_the_next_conduction_band_eV": 0.03, "hole_mass_mₑ": 8.0, "hole_masses_by_direction_mₑ": {"at 3° from [10−1]": 5.2, "at 10° from b": 7.5, "at 14° from [1−11]": 20}, "hole_density_of_states_mass_mₑ": 6.9, "effective_density_of_valence_states_at_300_K_per_cm3": 4.5e+20, "valence_top_at": "zone-boundary point k = (0, 0.5, 0)", "distance_to_the_next_valence_band_eV": 0.03}, "ground_state": {"method": "r²SCAN+rVV10", "program": "dft", "energy_above_hull_meV_per_atom": 639, "magnetic_order": "none"}, "notes_on_the_results": {"notes": ["Electrons, whose edge lies at the zone-boundary point k = (0.5, 0, −0.5): 19.6 mₑ at 6° from b, 79 at 25° from [1−11] and 130 at 10° from [10−1], with a harmonic mean of 42.0. Their density-of-states mass, with all bands and valleys, is 19.9 mₑ. At the edge's own wavevector, the next band lies 0.18 eV higher. Among the states within 0.1 eV of the edge, that vertical distance falls to about 0.03 eV."], "on_the_method": {"known_error": "We have no test on crystals of molecules or on bands as narrow as its electrons' and holes', whose masses depend strongly on the functional, and whose real carriers often hop as small polarons."}}, "run_times": {"this_property": ["r²SCAN+rVV10 single point with band energies, 5 runs (38 atoms, 36 k-points): from 9 s (bands at 1 k-point) to 49 s (bands at 320 k-points) on 16 vCPUs (Intel Xeon), summing to 2.5 min.", "BoltzTraP2, band interpolation and Boltzmann transport (38 atoms, 6 bands, 352 irreducible k-points): 5 s on 4 vCPUs (Intel Xeon).", "Together these used 40 vCPU-minutes."]}}